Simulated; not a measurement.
{"formula": "Ni2I3Br", "space_group": "C2/m", "property": "magnetic ordering temperature, exchange couplings and magnons", "method": {"name": "r²SCAN+U+rVV10 (U = 2.4 eV on Ni) fit to collinear orders' energies, with a classical Monte Carlo", "program": "The DFT code and UppASD 6.0.2", "known_error": "On oxides and fluorides with a U it was mostly too low, and came within a quarter of the measured ordering temperature for 7 of 9 in our first test but only 1 of 11 in a second, where it gave 0.1 to 2 times the measured one, and it was far too high for a ferromagnetic iodide."}, "notes": ["These values belong to the calculated collinear order, which may well not be the real one, and another order would have others.", "The couplings are from the energies of collinear orders, with the relaxed crystal held. 26 runs were made, in cells of up to 24 atoms. The k-meshes have 18 to 36 points.", "The Curie–Weiss temperature is much rougher than an ordering temperature, and can have the wrong sign where couplings compete.", "With the same couplings, quantum spins S would have mean-field and Curie–Weiss temperatures (S + 1)/S times as large as these classical ones.", "With a U the couplings and magnons may still be too strong. Classical spins order too low, which can hide that in the temperature.", "An element's sites are numbered as they come in the structure.", "The values leave out spin–orbit coupling.", "The remaining notes are on the crystal's structure and ground state.", "A non-collinear magnetic order, of which none was calculated, may be lower.", "In our tests on five chlorides and bromides, the gap in r²SCAN with a U was up to 1.5 eV too narrow.", "With spin–orbit coupling a gap in r²SCAN+U+rVV10 is usually too narrow, so it needn't be nearer the real one than the gap without.", "r²SCAN+U+rVV10 can choose the wrong magnetic order, or give one to a crystal that really has none."], "caution": "Some of these results are doubtful; see the notes after them.", "values": {"neel_temperature_K": null}, "structure": {"cell": {"a": 17.167, "b": 3.888, "c": 13.394, "beta": 129.65}, "sites": [["Ni", "4i", 0.247, 0, 0.1245], ["Ni", "4i", 0.2525, 0, 0.629], ["I", "4i", 0.1274, 0, 0.1917], ["I", "4i", 0.3681, 0, 0.5492], ["I", "4i", 0.3691, 0, 0.061], ["Br", "4i", 0.1495, 0, 0.7093]], "relaxed_in": "r²SCAN+U+rVV10 (U = 2.4 eV on Ni)", "starting_structure": "a calculated one from the Alexandria database"}, "ground_state": {"method": "r²SCAN+U+rVV10", "program": "dft", "energy_above_hull_meV_per_atom": 12, "magnetic_order": "antiferromagnetic"}, "notes_on_the_results": {"notes": ["The fit is too poor for any of the figures below to be given as a value. Such a misfit comes from couplings of more than two spins, from orbitals that are filled differently in different orders, or from longer couplings than could be fitted.", "They are fitted to E = −Σ J e·e over pairs of unit vectors, so a positive J favours parallel spins. There are 8 couplings, out to 6.9 Å, which take in those of longer bonds. Of the couplings, 2 are too small to tell from none, and taken as none. The fit has no separate term for 3 bonds within that reach, the shortest at 6.70 Å, so their couplings are either missing or taken in by others. The model lacks a coupling between spins two steps apart along a row of neighbours, at 7.8 Å, which no order in a merely doubled cell can show. The fit misses the energies by 3.0 meV per spin, where those energies span 22 meV per spin. The spins are Ni1 2.0 and Ni2 2.0 μB, by the orders' net moments.", "The chief couplings in meV, each with the first atom's number of such neighbours and how their spins lie: Ni1–Ni2 +3.12 (2 at 3.83 Å, parallel), −4.16 (1 at 6.70 Å, parallel); Ni2–Ni2 +5.16 (2 at 3.89 Å, parallel), +3.63 (2 at 3.92 Å, parallel); Ni1–Ni1 +4.86 (2 at 3.92 Å, parallel), −5.55 (1 at 6.85 Å, opposed).", "All of one atom's couplings add up to: Ni1 +17.4, Ni2 +19.7 meV. In such a sum each counts as positive where it favours this order. In the model, parallel spins lie 2.8 meV per spin above this order, with the structure held.", "Cooled in UppASD, the model ends in a spiral or canted state, 0.90 meV per spin below this order. That gain is 8.8% of the cooled state's energy. In that state the Ni2–Ni2 pairs at 3.92 Å that are parallel in this order have a mean cosine of +0.10, and the Ni1–Ni2 pairs at 6.70 Å that are parallel in this order have a mean cosine of −0.49. The gain is under twice what the fit misses its own energies by, so it doesn't show which state is really lower.", "In a classical Monte Carlo (UppASD) the cooled state orders at 50 K, against 82 K in mean field. That state isn't the collinear order that was calculated. The Curie–Weiss temperature is +50 K for these classical spins.", "The remaining notes are on the crystal's structure and ground state.", "The ground state's band edges weren't searched for again with spin–orbit coupling, so its gap with that may be too wide."]}, "run_times": {"this_property": ["r²SCAN+U+rVV10 single point, 21 runs (24 atoms, spin-polarised): from 11 s to 59 s (both of those: 18 k-points) on 16 vCPUs, summing to 8.3 min.", "r²SCAN+U+rVV10 single point, 5 runs (12 atoms, 36 k-points, spin-polarised): 39 to 59 s each on 4 vCPUs (Intel Xeon), summing to 4.1 min.", "UppASD, classical Heisenberg Monte Carlo temperature scan with the model's ground state (8 spins and 26 couplings per cell, supercells of some thousands of spins): 33 s on 16 vCPUs (AMD EPYC).", "Together these used 2.6 vCPU-hours."]}}